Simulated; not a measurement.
{"formula": "Ca2PdSn2", "space_group": "P4/mbm", "property": "plasma frequency and Fermi velocity", "method": {"name": "r²SCAN", "program": "The DFT code and BoltzTraP2 26.3.1", "known_error": "In our tests on 28 metals, its plasma frequencies missed the measured ones by 13% in the median and were mostly too high, most of all in the magnets Fe and FeSn, at 1.7 and 2.6 times the measured."}, "notes": ["BoltzTraP2 interpolated the bands from 210 irreducible k-points. The sums over the Fermi surface are at 300 K, without spin–orbit coupling. The plasma frequency is Drude's, unscreened. All electrons are taken to have one mean free path λ, which isn't calculated. Correlations that make electrons heavier are left out."], "caution": "The crystal's structure or ground state is in some doubt; see the notes after the results.", "structure": {"cell": {"a": 7.204, "c": 4.912}, "sites": [["Ca", "4g", 0.1659, 0.6659, 0], ["Pd", "2b", 0, 0, 0.5], ["Sn", "4h", 0.3549, 0.8549, 0.5]], "relaxed_in": "r²SCAN", "starting_structure": "a calculated one from the Alexandria database"}, "values": {"plasma_frequency_eV": 2.8, "rms_fermi_velocity_1e5_m_per_s": 5.53, "resistivity_times_mean_free_path_1e-16_ohm_m2": 37.1, "lowest_plasma_frequency_eV": 2.08, "highest_plasma_frequency_eV": 3.1, "resistivity_times_mean_free_path_along_best_axis_1e-16_ohm_m2": 32.7, "resistivity_times_mean_free_path_along_worst_axis_1e-16_ohm_m2": 50.8}, "ground_state": {"method": "r²SCAN", "program": "dft", "energy_above_hull_meV_per_atom": 89, "magnetic_order": "none"}, "notes_on_the_results": {"notes": ["The plasma frequency is 3.10 eV in the ab plane and 2.08 along c, with a root mean square of 2.80. On their own k-mesh, these sums have 0.25 states per eV and atom at the Fermi level.", "The resistivity times λ is 32.7 × 10⁻¹⁶ Ω m² in the ab plane and 50.8 along c, with a harmonic mean of 37.1.", "The remaining notes are on the crystal's structure and ground state.", "Another structure of this formula, one from OQMD in space group C2/m, lies 83 meV per atom below the crystal."]}, "run_times": {"this_property": ["r²SCAN single point with band energies (10 atoms, 180 k-points, bands at 42 k-points): 29 s on 4 vCPUs (Intel Xeon).", "r²SCAN single point with band energies, 4 runs (10 atoms, 180 k-points): from 18 s (bands at 96 k-points) to 24 s (bands at 320 k-points) on 16 vCPUs (Intel Xeon), summing to 86 s.", "BoltzTraP2, band interpolation and Boltzmann transport, 3 runs (10 atoms): from 2 s (5 bands, 42 irreducible k-points) to 3 s (7 bands, 210 irreducible k-points) on 4 vCPUs (AMD EPYC), summing to 8 s.", "Together these used 25 vCPU-minutes."]}}